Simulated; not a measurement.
{"formula": "RbI", "space_group": "Fm-3m", "property": "the gap in a hybrid that is tuned to an exact condition in this crystal", "method": {"name": "an optimally tuned hybrid, starting from the crystal as relaxed in r²SCAN+rVV10", "program": "Our DFT code; Quantum ESPRESSO 7.5 and the patched development version 8.0dev_s227 for the tuning; Wannier90 4.0.3", "run_in": "an optimally tuned hybrid with spin–orbit coupling", "in_general": "It is a PBE-based variant of Wing et al.'s hybrid (arXiv:2012.03278). Exact exchange has a share 1/ε∞ at long range. At short range it is tuned until removing an electron from a valence Wannier function costs its level's depth. Elements beyond Ni bring spin–orbit coupling. On 16 simple solids' measured cells, ours missed measured gaps by 0.13 eV on average, 0.4 at worst, allowing for omitted zero-point motion. Quantum ESPRESSO gives the energies, Wannier90 the function, pydefect the images' term and our DFT code the bands. Our own scripts find the share and the function's level and spread, and take spin–orbit coupling and off-mesh edges from a simpler hybrid.", "caveats": ["With r²SCAN's permittivity in place of a hybrid's, this version's gaps lay 0.1 eV under the published method's on average in 16 solids, and 0.3 eV under at most."]}, "notes": ["The crystal as relaxed in r²SCAN+rVV10 was calculated, with no atom moved, in a hybrid based on PBE whose share of exact exchange changes smoothly with the distance between electrons, from one value to another, and is half-way at 1.3 Å. That distance, set by a range parameter of 0.2 per bohr, is held fixed. Quantum ESPRESSO and Wannier90 tuned the share, and our DFT code gave the bands.", "The share at short range was tuned on a Wannier function of the topmost isolated valence bands (3 per formula unit), the one whose mean level was highest in a first trial. Its centre is at I, and its spread is 2.62 Å².", "This is the gap of a rigid lattice. Zero-point motion narrows MgO's by 0.5 eV and LiF's by 1.2 (Miglio et al., arXiv:2011.12765; Engel et al., arXiv:2205.04265)."], "structure": {"cell": {"a": 7.303}, "sites": [["Rb", "4a", 0, 0, 0], ["I", "4b", 0.5, 0.5, 0.5]], "relaxed_in": "r²SCAN+rVV10", "starting_structure": "a measured one from the Crystallography Open Database"}, "values": {"band_gap_by_the_optimally_tuned_hybrid_in_eV": 6.6, "excess_of_the_least_direct_gap_over_the_band_gap_by_the_optimally_tuned_hybrid_in_eV": 0, "tuned_share_of_exact_exchange_at_short_range_in_%": 56.2, "spread_of_the_Wannier_function_that_it's_tuned_on_in_Å²": 2.62}, "notes_on_the_results": {"notes": ["At long range the share is 37.0%, the inverse of the electronic permittivity, which by perturbation theory in r²SCAN is 2.70.", "In exact theory, taking an electron out of the highest filled level costs just that level's depth. A solid's bands are too spread out to show whether a hybrid obeys this, so it is asked of the function. In a cell of 16 atoms, with 0.84 eV added for the hole's periodic images, taking the electron out cost 0.38 eV more than the depth at a share of 35%, and 0.04 eV more than the depth at a share of 54%. A straight line through those gives the tuned share, 56.2%. An error of a tenth in the images' term would move that by 4.7 points.", "Band gap in the tuned hybrid, with spin–orbit coupling: 6.60 eV, direct, at Γ. Without the coupling the band gap is 6.97 eV."]}, "run_times": {"this_calculation": ["Our DFT code, r²SCAN DFPT permittivity and Born charges with their ground state (2 atoms, 5×5×5 k-mesh, 6×6×6 k-mesh for the field's response in a reduced basis): 86 s on 4 vCPUs (Intel Xeon).", "pydefect, image-charge correction: 2 s on 4 vCPUs (AMD EPYC).", "Our DFT code, PBE-based global hybrid single point (2 atoms, 4×4×4 k-mesh): 4 s on 16 vCPUs (Intel Xeon).", "Our DFT code, range-separated hybrid single point (2 atoms, 4×4×4 k-mesh): 5 s on 16 vCPUs (Intel Xeon).", "Our DFT code, r²SCAN+SOC single point with band energies (2 atoms, 4×4×4 k-mesh, with a search for the band edges over many further k-points): 23 s on 4 vCPUs (Intel Xeon).", "Our DFT code, PBE-based global hybrid+SOC single point (2 atoms, 4×4×4 k-mesh): 14 s on 16 vCPUs (Intel Xeon)."]}}